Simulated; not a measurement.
{"formula": "Y5Si3", "space_group": "P6_3/mcm", "property": "relaxed structure and ground state", "method": {"name": "B3LYP", "program": "dft", "in_general": "The crystal is relaxed with density functional theory in a plane-wave PAW code, using B3LYP, a hybrid functional that was fitted to molecules, with a fifth of exact exchange, with spin. DFT starts from a learned potential's guess (PET-MAD or PET-OMat) where that lies near the starting structure, and from the starting structure too where the guess goes far. A few collinear magnetic orders are tried wherever a moment survives, and the relaxation keeps the starting symmetry unless such an order lowers it. All this is at 0 K, for perfectly ordered crystals, without zero-point energy, spin–orbit coupling, a Hubbard U or long-range dispersion forces. Here r²SCAN relaxes each crystal first and searches its magnetic orders. B3LYP then relaxes it again on a coarser k-mesh, and its energy is corrected to the usual mesh by the change that r²SCAN shows between the two. In HSE06, where we tested it, that leaves an error of about 2 meV per atom in an insulator, and up to 20 in a metal. Where both functionals give a crystal no moments and a gap of over 0.15 eV, and r²SCAN shows that the coarser mesh displaces its structure, that is corrected in the same way."}, "notes": ["B3LYP began from r²SCAN's result, and ran on a coarser k-mesh. Its energy is corrected to the usual mesh by the change that r²SCAN shows between the two, which in a metal leaves it uncertain by 5 to 20 meV per atom."], "structure": {"cell": {"a": 8.489, "c": 6.474}, "sites": [["Y", "4d", "1/3", "2/3", 0], ["Y", "6g", 0.2429, 0, 0.25], ["Si", "6g", 0.6078, 0, 0.25]], "relaxed_in": "B3LYP", "starting_structure": "a calculated one from the Materials Project", "before_relaxation": {"space_group": "P6_3/mcm", "cell": {"a": 8.453, "c": 6.401}, "sites": [["Y", "4d", "1/3", "2/3", 0], ["Y", "6g", 0.2434, 0, 0.25], ["Si", "6g", 0.6061, 0, 0.25]]}}, "values": {"volume_Å3_per_atom": 25.25, "density_g_per_cm3": 4.35, "formation_energy_eV_per_atom": -0.761, "band_gap_eV": 0.0, "magnetic_order": "none"}, "notes_on_the_results": {"notes": ["Relaxed Y₅Si₃: space group P6_3/mcm, 16 atoms in the primitive cell, 25.25 Å³ per atom, 4.35 g/cm³", "Neighbours: Y1 has 6 Si at 3.08 Å and 8 Y (2 at 3.24 and 6 at 3.66 Å). Y2 has 5 Si (2 at 2.91, 1 at 3.10 and 2 at 3.48 Å) and 6 Y (2 at 3.57 and 4 at 3.66 Å). Si has 9 Y (7 at 2.91 to 3.10 and 2 at 3.48 Å). The shortest Si–Si distance is 3.72 Å.", "Formation energy: −0.761 eV per atom, from hcp Y (space group P6_3/mmc, antiferromagnetic in the lowest state that our search found in B3LYP, unlike the real metal) and Si (space group Fd-3m).", "Magnetism: no moments. No lower state with moments came from a search in r²SCAN.", "r²SCAN had relaxed the crystal to 24.76 Å³ per atom.", "Band gap (B3LYP): none, so it is a metal."]}, "run_times": {"this_calculation": ["r²SCAN single point, 13 runs: from 5 s (16 atoms, 36 k-points) to 2.8 min (32 atoms, 75 k-points, spin-polarised, light settings) on 4 vCPUs, summing to 9.5 min.", "r²SCAN relaxation (16 atoms, 150 k-points, 4 steps): 59 s on 4 vCPUs (AMD EPYC 7R43).", "B3LYP relaxation (16 atoms, 36 k-points, 5 steps): 5.0 min on 16 vCPUs (Intel Xeon).", "Together these used 2.0 vCPU-hours."]}}